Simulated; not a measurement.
{"formula": "Rb3TlV2Cl9", "space_group": "C2/m", "property": "magnetic ground state among collinear orders", "method": {"name": "r²SCAN+U+rVV10 (U = 1 eV on V)", "program": "dft", "known_error": "On oxides and halides with a U in our tests, it told rightly whether a magnet has a net moment or is an antiferromagnet in 158 of 184, missed measured ordered moments by 0.3 μB on average, and gave an order to 10 of 11 that really have none. Its competing phases and elements may have used any of our builds. Put on one zero, their energies agreed within 0.13 meV per atom in nine of ten, but about one magnetic run in fifty ended in another state."}, "notes": ["The moments are spins alone, and a site's is that within a sphere whose radius is about 0.4 of its atom's shortest bond.", "The values with spin–orbit coupling rest on a further run, with no atom moved and the spins started along c. All the others leave it out.", "In our tests on five chlorides and bromides, the gap in r²SCAN with a U was up to 1.5 eV too narrow.", "With a U, an order of the d orbitals can distort a crystal far more than it really does."], "caution": "Some of these results are doubtful; see the notes after them.", "structure": {"cell": {"a": 12.161, "b": 7.108, "c": 9.95, "beta": 90.42}, "sites": [["Rb", "2a", 0, 0, 0], ["Rb", "4i", 0.3315, 0, 0.2793], ["Tl", "2c", 0, 0, 0.5], ["V", "4i", 0.3353, 0, 0.8525], ["Cl", "2b", 0, 0.5, 0], ["Cl", "4e", 0.25, 0.25, 0], ["Cl", "4i", 0.1728, 0, 0.7216], ["Cl", "8j", 0.0853, 0.259, 0.281]], "relaxed_in": "r²SCAN+U+rVV10 (U = 1 eV on V)", "starting_structure": "a calculated one from the Alexandria database"}, "values": {"magnetic_order": "antiferromagnetic", "kind_of_order_is_decided_in_this_method": true, "net_moment_μB_per_formula_unit": 0.0, "site_moments_μB": {"V": [2.1, -2.1]}, "with_spin_orbit": {"sizes_of_spin_moments_μB": {"V": 2.1}}, "without_it_on_the_same_k_points": {"sizes_of_spin_moments_μB": {"V": 2.1}}, "list_of_orders": [{"order": "spins opposed in 1/3 of the V–V pairs at 5.04 Å and 2/3 at 8.11 Å", "energy_meV_per_magnetic_atom": -0.7}, {"order": "the ground state's order (spins opposed in 2/3 of the V–V pairs at 5.04 Å and 1/3 at 8.11 Å)", "energy_meV_per_magnetic_atom": 0.0}, {"order": "parallel spins", "energy_meV_per_magnetic_atom": 0}, {"order": "spins opposed in none of the V–V pairs at 5.04 Å and all at 8.11 Å", "energy_meV_per_magnetic_atom": 0.0}, {"order": "spins opposed in all of the V–V pairs at 5.04 Å and none at 8.11 Å", "energy_meV_per_magnetic_atom": 26}]}, "ground_state": {"method": "r²SCAN+U+rVV10", "program": "dft", "energy_above_hull_meV_per_atom": 65}, "notes_on_the_results": {"notes": ["By their coarse meshes of k-points, the list's energies can be several meV off.", "The crystal's relaxation began in space group P-3m1 with 15 atoms in the primitive cell, and didn't keep that symmetry.", "Spins are parallel out to 4.95 Å, and opposed in all of the V–V pairs at 5.06 Å and in all at 7.04 Å. The pairs that Cl bridges at over 140° are V–Cl–V at 4.95 Å (180°), all parallel; and V–Cl–V at 5.06 Å (180°), all opposed.", "This is the lowest state found from 12 collinear starts. The list's distances and energies, per V, are from rougher runs with fewer k-points, on the structure relaxed from parallel spins. With the two compared states relaxed and with the full k-points, this state lies 6.1 meV per V below parallel spins. The order that is lowest in the list has no final run to set against this one, so the pattern of the opposed spins is in doubt. The list leaves out further states, from 0.0 up.", "The electrons with a U may settle in several states, and this is the lowest that a search found in this cell. The orbitals with a U have less symmetry than the starting structure, and the atoms were free to follow."]}}